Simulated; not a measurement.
{"formula": "LaCo2Zn9", "space_group": "I4_1/amd", "property": "Bader charges", "method": {"name": "r²SCAN, with Bader's analysis of the density", "program": "our DFT code", "known_error": "In our tests on over 100 crystals, our DFT code's and VASP's mean charges of an element differed by 0.01 e in the median, and by about 0.3 e at most, in perchlorates, where our DFT code's match a calculation with all the electrons."}, "notes": ["Sites are numbered by element in the order of the structure's list, and are given only where an element's atoms differ by 0.05 e or more.", "A Bader charge is not an oxidation state: in a salt it's usually smaller, and in an alloy it also counts how the atoms share the space.", "Our own script averages the atoms' charges, and gives any maximum of the density on a bond between two like atoms of a non-metal or metalloid to those atoms.", "Electrons between the atoms, as in an electride, count as an atom's unless the density has a maximum there.", "The remaining notes are on the crystal's structure and ground state.", "r²SCAN puts the magnetic metals Cr, Fe and Co too low in energy beside many of their compounds, so one that has been made can seem unstable, most of all where that element is among its competing phases.", "r²SCAN can give a metal moments that are too large, or that the real one lacks, and can choose the wrong order."], "values": {"mean_charges_e": {"La": 1.48, "Co": -0.28, "Zn": -0.1}, "charges_of_unlike_sites_e": {"Zn1": 0.04, "Zn2": -0.12}, "mean_basin_volumes_Å3": {"La": 22.1, "Co": 14.0, "Zn": 14.7}}, "structure": {"origin_choice": 2, "cell": {"a": 10.426, "c": 6.72}, "sites": [["La", "4a", 0, 0.75, 0.125], ["Co", "8d", 0, 0, 0.5], ["Zn", "4b", 0, 0.25, 0.375], ["Zn", "32i", 0.1227, 0.0444, 0.1904]], "relaxed_in": "r²SCAN", "starting_structure": "a calculated one from the Alexandria database"}, "ground_state": {"method": "r²SCAN", "program": "our DFT code", "energy_above_hull_meV_per_atom": 42, "magnetic_order": "antiferromagnetic"}, "run_times": {"this_property": ["Our DFT code, r²SCAN single point with Bader charges (24 atoms, 256 k-points, spin-polarised): 1.7 min on 16 vCPUs (AMD EPYC)."]}}